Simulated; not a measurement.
{"molecule": "EtNH2", "what": "The cross section and rate for the ionisation of ethylamine by electrons, with its polarisability, in the gas", "formula": "C2H7N", "smiles": "CCN", "about": "Each species is calculated as one molecule in vacuum, in its lowest form found. Molecules are chosen to fill series, and some have never been made.", "series": ["The ions of the primary amines RNH2, in the gas", "The ions of alkylamines, in the gas"], "method": {"structure": "The lowest form found of the neutral, a singlet, from starts that the learned potential OrbMol-v2 proposed. It was relaxed in ωB97X-D3(BJ), in PySCF.", "cross_section": "The binary-encounter-Bethe (BEB) model of Kim and Rudd (Phys. Rev. A 50, 3954), a formula with no fitted constant, on the binding and kinetic energies of Hartree–Fock orbitals from PySCF 2.15.1. Those are in def2-TZVP. The level with the largest share (100%) of the orbital that ωB97X-D3(BJ)'s ion lacks is moved to ωB97M-V's vertical ionisation energy, as is any that lies above that, and the others keep Hartree–Fock's energies, which are often too deep. The rates depend strongly on those levels, so they're rougher than the peak. It's the total over all the ions that a collision gives, but leaves out excitation followed by autoionisation. Orbitals of like energies are listed together.", "on_G₀W₀'s_levels": "The same sum, on ωB97X-D3(BJ)'s orbitals in that basis, with their binding energies from PySCF's G₀W₀ (density-fitted, by analytic continuation), and with no level moved. Each estimates a band of the photoelectron spectrum, without spin–orbit coupling, though beyond about 20 eV a real band often breaks up into satellites. Levels that DFT puts deeper than 40 eV only keep DFT's energies, and are marked so. A level's make-up is Löwdin's, in the free atoms' orbitals.", "dipole_and_polarisability": "ωB97M-V without its VV10 term, in PySCF, with all electrons in x2c-TZVPPall and diffuse functions. The polarisability is the electronic part alone, from the dipole in small static fields."}, "checks_against_measurements": ["On 13 measured peak cross sections of main-group molecules (etchants, CO2 and halides of Si, Ga, Ge and Sn), BEB on Hartree–Fock's levels is off by a mean of 1.54 Å² (20.6%), and it misses the limits that were set beforehand (20% in values, 50% in their differences, and 85% of those with the right sign). Its mean signed error is -9.8%, and its largest is 3.71 Å². Its differences between related molecules are 38% off, and 10 of the 11 that are clearly not zero have the right sign. On those 13, BEB on G₀W₀'s levels is off by 22.7%, and misses the limits too. On 7 more (alcohols, oxides of nitrogen and C2H2), which are too few to judge, the two are off by 12.5% and 20.6%, or 16.1% and 19.5% with a rough value for SiMe4.", "The rates, and the cross sections away from the peak, aren't checked.", "On 240 measured photoelectron bands up to 20 eV, of 50 small closed-shell molecules with no metal (matched in order), G₀W₀ is off by a mean of 0.24 eV (1.6%) and at most 1.0 eV, which passes the limit of 3% that was set beforehand. On 58 measured first bands of closed shells, many with heavy atoms, G₀W₀ is off by a mean of 0.15 eV (1.3%) and at most 0.5 eV, which passes the limit of 3% that was set beforehand. Radicals' aren't checked.", "On 16 measured polarisabilities (of hydrides, halides, three metallocenes and OsO4), ωB97M-V is off by a mean of 0.31 Å³ (3.6%), which passes the limit of 6% that was set beforehand, as do its trends. Its mean signed error is -2.2%, and its largest is 0.93 Å³. Its differences between related molecules are 11% off, and 23 of the 23 that are clearly not zero have the right sign."], "vertical_ionisation_energy_eV": {"ωB97M-V": 9.49, "PBE0-D3(BJ)": 9.32, "r²SCAN-D4": 9.22, "B2GP-PLYP-D3(BJ)": 9.46, "CCSD(T)": 9.55}, "Hartree–Fock_orbitals_[binding_eV,kinetic_eV,electrons]": [[10.5, 44.5, 2, "moved to the ionisation energy"], [13.1, 29.6, 2], [13.8, 31.9, 2], [15.4, 34.9, 2], [15.5, 29.6, 2], [16.2, 31.4, 2], [18.3, 29.6, 2], [22.6, 35.5, 2], [26.8, 38.1, 2], [32.0, 46.2, 2], [305.6, 435.9, 4], [422.7, 601.9, 2]], "BEB_cross_section_Å²": {"10 eV": 0.0605, "12 eV": 0.311, "15 eV": 0.861, "20 eV": 2.54, "30 eV": 5.21, "50 eV": 7.56, "70 eV": 8.13, "100 eV": 7.99, "200 eV": 6.4, "500 eV": 3.77, "1000 eV": 2.29}, "its_peak": {"eV": 78, "Å²": 8.16}, "BEB_rate_coefficient_for_Maxwellian_electrons_m³_per_s": {"kT = 2 eV": {"value": 1.7e-16, "with_the_methods'_highest_and_lowest_ionisation_energies": [1.6e-16, 1.9e-16]}, "kT = 3 eV": {"value": 1.4e-15, "with_the_methods'_highest_and_lowest_ionisation_energies": [1.3e-15, 1.5e-15]}, "kT = 5 eV": {"value": 9.3e-15, "with_the_methods'_highest_and_lowest_ionisation_energies": [9.2e-15, 9.7e-15]}, "kT = 10 eV": {"value": 5.2e-14, "with_the_methods'_highest_and_lowest_ionisation_energies": [5.1e-14, 5.3e-14]}}, "on_G₀W₀'s_levels": {"G₀W₀_levels_[binding_eV,kinetic_eV,electrons,make-up]": [[9.6, 45.7, 2, "77% N 2p"], [12.6, 30.2, 2, "49% H 1s, 45% C 2p"], [13.2, 32.5, 2, "50% C 2p, 36% H 1s"], [14.4, 35.1, 2, "62% C 2p"], [14.8, 30.4, 2, "42% C 2p, 36% H 1s"], [15.4, 32.4, 2, "48% C 2p, 25% N 2p"], [17.3, 29.9, 2, "40% N 2p, 29% C 2p"], [20.6, 36.5, 2, "34% H 1s, 31% C 2s"], [23.8, 39.3, 2, "45% C 2s, 30% H 1s"], [27.9, 46.8, 2, "46% N 2s, 23% H 1s"], [279.6, 435.5, 4, "99% C 1s", "DFT's"], [391.4, 601.4, 2, "100% N 1s", "DFT's"]], "BEB_cross_section_Å²": {"10 eV": 0.0394, "12 eV": 0.276, "15 eV": 0.954, "20 eV": 2.86, "30 eV": 5.76, "50 eV": 8.22, "70 eV": 8.77, "100 eV": 8.58, "200 eV": 6.83, "500 eV": 4.01, "1000 eV": 2.43}, "its_peak": {"eV": 76, "Å²": 8.79}, "BEB_rate_coefficient_for_Maxwellian_electrons_m³_per_s": {"kT = 2 eV": 1.7e-16, "kT = 3 eV": 1.5e-15, "kT = 5 eV": 1e-14, "kT = 10 eV": 5.7e-14}, "agreement": "Its first level, at 9.64 eV, is 2% above ωB97M-V's vertical ionisation energy. Its peak is 8% above that on Hartree–Fock's levels, and its rate at kT = 3 eV is 7% above theirs."}, "in_ωB97M-V": {"dipole_moment_D": 1.34, "mean_polarisability_Å³": 5.68}, "atoms_in_ωB97X-D3(BJ)_Å": "C 0.000 0.000 0.000; C 1.397 -0.372 0.495; N 2.488 -0.088 -0.436; H -0.063 1.071 -0.215; H -0.243 -0.542 -0.919; H -0.764 -0.240 0.746; H 1.432 -1.440 0.733; H 1.610 0.156 1.430; H 2.507 0.901 -0.661; H 2.341 -0.582 -1.308", "run_times": ["ωB97X-D3(BJ) relaxations of a neutral species, with its vibrations, and its single points in four functionals and with spin–orbit coupling, and its ions at that structure, its Hartree–Fock orbitals and its dipole in small fields, in PySCF (10 atoms): 228 s on 4 vCPUs (AMD EPYC).", "ωB97X-D3(BJ) single points of a neutral and its cation, with the neutral's Hartree–Fock orbitals and G0W0 levels, in PySCF (10 atoms): 18 s on 4 vCPUs (AMD EPYC)."]}